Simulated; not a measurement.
{"formula": "Cu6Sn5", "space_group": "C2/c", "property": "phonon-limited electrical resistivity", "method": {"name": "Harmonic phonons and their coupling to the electrons by linear response in PBEsol, without spin–orbit coupling, and then the Boltzmann equation, whose result our own script scales to the converged plasma energy", "program": "dft", "known_error": "In our tests on 16 compounds, which were without spin–orbit coupling, it gave 0.45 to 1.6 times the measured resistivities, and typically 0.75 times."}, "notes": ["The mesh of phonons stands for a supercell 12 Å wide. The electrons' smearing of 0.4 eV, with which the phonons were calculated, can hide a weak charge-density wave.", "The resistivity that is given without an axis is the inverse of the conductivity's mean over directions, the mean free path is a mean too, and the plasma energy a root mean square.", "The wire is a square one along the best of three directions at right angles, whose walls scatter every electron diffusely. Wires in other directions may differ: in our two tests on cubic metals, they gave up to 7% more in NiAl, and about twice as much in ReO₃.", "In our tests on 19 superconductors, which were without spin–orbit coupling, λ in PBEsol missed the value inferred from experiment by a factor of 1.4 on average.", "It's in PBEsol since the DFT code's linear response in r²SCAN could have outlasted the time that we give a run.", "The remaining notes are on the crystal's structure and ground state.", "r²SCAN puts grey tin, the reference for Sn, about 0.1 eV per atom too far below white tin, the metal (against the real difference in Mehl et al., arXiv:2010.07168). So a metal's formation energy can be about 0.1 eV too high for each Sn atom, as our fit to measured intermetallics also finds, with a wide scatter. That changes its energy above the hull only where elemental Sn is a competing phase."], "structure": {"cell": {"a": 10.985, "b": 7.275, "c": 9.833, "beta": 98.59}, "sites": [["Cu", "4a", 0, 0, 0], ["Cu", "4e", 0, 0.1616, 0.25], ["Cu", "8f", 0.1014, 0.475, 0.2034], ["Cu", "8f", 0.1937, 0.0045, 0.8915], ["Sn", "4e", 0, 0.8012, 0.25], ["Sn", "8f", 0.1081, 0.3373, 0.4707], ["Sn", "8f", 0.2136, 0.1557, 0.143]], "relaxed_in": "r²SCAN", "starting_structure": "a measured one from the Crystallography Open Database"}, "values": {"resistivity_300K_microohm_cm": 11, "principal_resistivity_300K_microohm_cm": [9.8, 12, 13], "directions_of_principal_resistivity": ["at 13° to c", "along b", "at 5° to a"], "resistivity_rise_300K_percent_per_K": 0.35, "resistivity_77K_microohm_cm": 2.2, "resistivity_of_8nm_wire_along_best_of_three_axes_300K_microohm_cm": 22, "current_weighted_mean_free_path_300K_nm": 12, "drude_lifetime_300K_fs": 13, "electronic_thermal_conductivity_by_wiedemann_franz_300K_W_per_m_K": 65, "plasma_energy_eV": 5.9, "principal_plasma_energy_eV": [5.5, 5.8, 6.3], "directions_of_principal_plasma_energy": ["at 5° to a", "along b", "at 14° to c"], "root_mean_square_fermi_speed_1e6_m_per_s": 0.84, "states_of_both_spins_at_fermi_level_per_eV_per_atom": 0.33, "electron_phonon_coupling_lambda": 0.32, "transport_electron_phonon_coupling": 0.33, "phonon_energy_below_which_half_of_the_transport_coupling_lies_meV": 12, "phonon_energy_below_which_half_of_the_resistivity_at_77K_lies_meV": 11}, "measured": ["The measured resistivity is 17.5 μΩ cm, at room temperature (quoted by Siewert et al., NIST's database for solder properties, 2002).", "A measured resistivity includes scattering by defects, and in a magnet by spins."], "ground_state": {"method": "r²SCAN", "program": "dft", "energy_above_hull_meV_per_atom": 19, "magnetic_order": "none"}, "notes_on_the_results": {"notes": ["The values aren't for the structure given, but for the one to which it relaxes again in PBEsol, where its volume is 1.7% smaller.", "In μΩ cm, the resistivity is 1207 times the transport coupling, λ_tr, over the square of the plasma energy in eV, times 0.98 for how fully 300 K excites the phonons, and times 1.00 for the rest: the current favours the states that scatter least, and the bands change within kT of the Fermi level. The rise with temperature and the value at 77 K are by Ziman's formula, which at 77 K lay 10 to 80% above the full Boltzmann equation in our tests.", "The mean free path isn't scaled to the converged plasma energy, and its convergence with the mesh for the Fermi surface wasn't checked. With an eighth of the points on the mesh for the Fermi surface, the resistivity comes out 3% higher, and changes by up to 4% along single directions, and the wire's differs by 2%. The full mesh's density of states is within 3% of the converged one. The phonons' own mesh wasn't refined. The phonons were calculated directly at only some of the wavevectors that would double the primitive cell, so an instability there could be missed. They are only interpolated at q = (0, 0, 0.5), q = (0.5, 0.5, 0) and q = (1, 0, −0.5) in the reciprocal axes of the cell that is given."]}, "run_times": {"this_property": ["PBEsol single point (22 atoms, 30 k-points): 25 s on 4 vCPUs (Intel Xeon).", "PBEsol single point (22 atoms, 256 k-points): 30 s on 16 vCPUs (AMD EPYC).", "PBEsol relaxation, 2 runs (22 atoms): 19 s (100 k-points, 5 steps) and 28 s (256 k-points, 4 steps) on 16 vCPUs (AMD EPYC).", "PBEsol DFPT electron–phonon coupling with its ground state, Boltzmann resistivity and Eliashberg equations (22 atoms, 108 k-points, 4-point q-mesh, 2,048-point fine k- and q-mesh): 7.3 h on 60 vCPUs (AMD EPYC).", "Together these used 441 vCPU-hours."]}}